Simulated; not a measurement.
{"formula": "Co3TeO8", "space_group": "P1", "property": "Bader charges", "method": {"name": "r²SCAN+U (U = 2.3 eV on Co), with Bader's analysis of the density", "program": "our DFT code", "known_error": "In our tests on over 100 crystals, our DFT code's and VASP's mean charges of an element differed by 0.01 e in the median, and by about 0.3 e at most, in perchlorates, where our DFT code's match a calculation with all the electrons."}, "notes": ["Sites are numbered by element in the order of the structure's list, and are given only where an element's atoms differ by 0.05 e or more.", "A Bader charge is not an oxidation state: in a salt it's usually smaller, and in an alloy it also counts how the atoms share the space.", "Our own script averages the atoms' charges, and gives any maximum of the density on a bond between two like atoms of a non-metal or metalloid to those atoms.", "The values leave out spin–orbit coupling.", "The remaining notes are on the crystal's structure and ground state.", "The crystal's structure is within 0.1 Å of space group P2.", "In our tests on oxides, the gap in r²SCAN with a U missed measured ones by 0.5 eV on average, and was about as often too wide as too narrow.", "r²SCAN+U can choose the wrong magnetic order, or give one to a crystal that really has none.", "With a U, an order of the d orbitals can distort a crystal far more than it really does."], "caution": "The crystal's structure or ground state is in some doubt; see the notes after the results.", "structure": {"cell": {"a": 4.302, "b": 4.853, "c": 5.332, "alpha": 90, "beta": 90.02, "gamma": 90.97}, "sites": [["Co", "1a", 0, 0, 0], ["Co", "1a", 0.0011, 0.4999, 0.2784], ["Co", "1a", 0.5008, 0.5013, 0.8032], ["Te", "1a", 0.5002, 0.0009, 0.5003], ["O", "1a", 0.2349, 0.3313, 0.0319], ["O", "1a", 0.2395, 0.8312, 0.25], ["O", "1a", 0.2611, 0.8216, 0.7619], ["O", "1a", 0.267, 0.3323, 0.5351], ["O", "1a", 0.7337, 0.6699, 0.5342], ["O", "1a", 0.7382, 0.1785, 0.7634], ["O", "1a", 0.7652, 0.1677, 0.253], ["O", "1a", 0.7668, 0.6657, 0.0284]], "relaxed_in": "r²SCAN+U (U = 2.3 eV on Co)", "starting_structure": "a calculated one from the Alexandria database"}, "values": {"mean_charges_e": {"Co": 1.62, "Te": 3.46, "O": -1.04}, "charges_of_unlike_sites_e": {"O1": -0.88, "O2": -1.1, "O3": -1.1, "O4": -1.09, "O5": -1.1, "O6": -1.1, "O7": -1.11, "O8": -0.84}, "mean_basin_volumes_Å3": {"Co": 7.0, "Te": 8.3, "O": 10.2}}, "ground_state": {"method": "r²SCAN+U", "program": "our DFT code", "energy_above_hull_meV_per_atom": 82, "magnetic_order": "ferromagnetic"}, "notes_on_the_results": {"notes": ["The remaining notes are on the crystal's structure and ground state.", "The crystal's relaxation began in space group P2 with 12 atoms in the primitive cell, and didn't keep that symmetry."]}, "run_times": {"this_property": ["Our DFT code, r²SCAN+U single point with Bader charges (12 atoms, 336 k-points, spin-polarised): 5.4 min on 16 vCPUs (Intel Xeon)."]}}